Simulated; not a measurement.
{"formula": "HfCuGe", "space_group": "I4/mmm", "property": "electron–phonon coupling and superconductivity", "method": {"name": "Harmonic phonons and their coupling to the electrons by linear response in r²SCAN, without spin–orbit coupling, and then the isotropic Eliashberg equations, with an assumed μ* of 0.13, the conventional value (arXiv:cond-mat/9604124), which we take at the phonons' root mean square energy", "program": "dft", "known_error": "In our tests on 39 superconductors it gave 0.3 to 5.5 times the measured transition temperature, and typically 1.3 times, on 20 its λ was typically 1.5 times the value inferred from experiment, and a few metals that hardly superconduct, or don't, got transitions of up to 12 K."}, "notes": ["The mesh of phonons stands for a supercell 11 Å wide. The electrons' smearing of 0.4 eV, with which the phonons were calculated, can hide a weak charge-density wave. For the sums over the Fermi surface, the phonons and their coupling were interpolated onto a much denser mesh.", "A transition temperature of zero means that none was found down to 0.1 K."], "caution": "Some of these results are doubtful; see the notes after them.", "structure": {"cell": {"a": 3.766, "c": 13.452}, "sites": [["Hf", "4e", 0, 0, 0.1692], ["Cu", "4c", 0, 0.5, 0], ["Ge", "4e", 0, 0, 0.3728]], "relaxed_in": "r²SCAN", "starting_structure": "a calculated one from the Materials Project"}, "values": {"electron_phonon_coupling_lambda": 0.18, "lambda_by_the_element_that_moves": {"Hf": 0.08, "Cu": 0.06, "Ge": 0.05}, "three_lowest_branches_share_of_lambda_percent": 22, "most_strongly_coupled_share_of_the_zone_that_gives_half_of_lambda_percent": 43, "superconducting_temperature_K": 0.0, "superconducting_temperature_at_other_mu_star_K": {"0.10": 0, "0.16": 0}, "superconducting_temperature_anisotropic_K": 0.0, "sommerfeld_coefficient_with_phonon_enhancement_mJ_per_K2_per_mol_of_formula_units": 2.0, "states_of_both_spins_at_fermi_level_per_eV_per_atom": 0.24, "plasma_energy_eV": 4.4, "root_mean_square_fermi_speed_1e6_m_per_s": 0.7, "coupling_weighted_logarithmic_mean_phonon_energy_meV": 16, "coupling_weighted_root_mean_square_phonon_energy_meV": 19, "lambda_times_mean_square_phonon_energy_meV2": 65, "phonon_energy_below_which_half_of_lambda_lies_meV": 16, "highest_phonon_energy_meV": 31}, "ground_state": {"method": "r²SCAN", "program": "dft", "energy_above_hull_meV_per_atom": 0, "magnetic_order": "none"}, "notes_on_the_results": {"notes": ["With an eighth of the points on the mesh for the Fermi surface, λ comes out within 1%. The full mesh's density of states is within 3% of the converged one. The phonons' own mesh wasn't refined. The phonons were calculated directly at none of the wavevectors that would double the primitive cell, so an instability there could be missed."]}, "run_times": {"this_property": ["r²SCAN single point, 2 runs (6 atoms): 8 s (100 k-points) and 15 s (1,125 k-points) on 4 vCPUs (AMD EPYC).", "r²SCAN relaxation (6 atoms, 400 k-points, 2 steps): 9 s on 4 vCPUs (AMD EPYC).", "r²SCAN DFPT electron–phonon coupling with its ground state, Boltzmann resistivity and Eliashberg equations (6 atoms, 9×9×9 k-mesh, 3×3×3 q-mesh, 22×22×22 fine k- and q-mesh): 99 min on 60 vCPUs (Intel Xeon).", "Together these used 99 vCPU-hours."]}}